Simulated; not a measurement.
{"material": "P6/mmm TaB₂(0001) on Fd-3m LaRh₂(111)", "family": "joints between two conductors", "design": {"substrate": "LaRh2", "film": "TaB2", "fit": 1}, "method": "One abrupt interface between two stoichiometric slabs in vacuum, at 0 K, with the film strained to the substrate. Indices are on the axes of each space group's standard setting. Each crystal was relaxed beforehand in r²SCAN+rVV10 in VASP. The learned potential PET-MAD ranked its faces and endings, and with D3 chose the arrangement, and but for magnetic metals and some other magnets set the film's thinning and inner displacements and each slab's far face, which DFT holds as they are. r²SCAN+rVV10 in our DFT code (PAW, 480 eV, dipole correction) relaxed up to 6 Å on each side of the interface, and the same atoms of each slab alone, for up to three pairs of endings. The values are those of the pair with the highest work of separation less the cost of its two cuts, which is the potential's less what the bare slabs gain in DFT.", "check_against_measurements": {"summary": "The works were compared with published values for 30 pairs. The 6 pairs of solid elements, whose values rest on estimated surface energies, were 0.27 J/m² off (root mean square), but the 24 of a metal on a carbide, nitride or boride, mostly measured as liquid drops and then raised by 28% (the median by which the solid metals' calculated surface energies exceed their liquids' measured surface tensions), were 1.3 J/m² too high on average, and their differences hardly beat predicting none (1.15 against 1.26 J/m²). The work functions of 41 faces, nearly all of elements, were 0.31 eV off, and 0.11 eV too low on average. Works between other compounds, and the distance, are unchecked. About a fifth of the library was added after this comparison: most of its magnets, ordered alloys and semimetals, every crystal of over 24 atoms, and those with Pr, Nd or a noble gas.", "properties": {"work of separation": {"bar": "missed, with an error in a change of 1.18 J/m², against a bar of 0.45 and 1.44 for predicting no change", "least_change_taken_as_resolved": "1.45 J/m²"}, "contact potential": {"bar": "missed, with an error in a change of 0.41 eV, against a bar of 0.30 and 0.82 for predicting no change", "least_change_taken_as_resolved": "0.45 eV"}}}, "warnings": ["Nothing tests whether the two crystals would react, or whether this interface could be grown. Other faces, endings or oxygen contents can give very different values."], "substrate": {"formula": "LaRh2", "space_group": "Fd-3m", "lattice_lengths_A": [7.628, 7.628, 7.628], "face": "(111)", "cells_in_the_ending": 1, "outer_planes_before_relaxing": "Rh, La at 0.6 Å, Rh₃ at 2.2 Å", "bare_work_function_eV": 3.05}, "film": {"formula": "TaB2", "space_group": "P6/mmm", "lattice_lengths_A": [3.082, 3.082, 3.31], "face": "(0001)", "cells_in_the_ending": 1, "outer_planes_before_relaxing": "B₂, Ta at 1.7 Å", "note": "The lattice lengths are the unstrained crystal's, and the bare levels the strained film's.", "bare_work_function_eV": 6.3}, "fit": "3 cells of TaB₂(0001) on 1 of LaRh₂(111), with [01-10] along [10-1], in 25.2 Å² and 54 atoms; the film is strained by +1.0% and +1.0% in the plane and −0.6% along its normal", "values": {"work_of_separation_J_per_m2": 4.14, "shortest_distance_across_A": 2.24, "contact_potential_eV": 3.25}, "standard_errors": {}, "definitions": {"work_of_separation_J_per_m2": "The energy to part the interface into two relaxed slabs, with the film still strained.", "shortest_distance_across_A": "The shortest distance between an atom of the substrate and one of the film.", "contact_potential_eV": "The film's work function less the substrate's, on the bare faces that join."}, "search": ["the learned potential PET-MAD, with D3's dispersion, relaxed 32 placings of 4 pairs of endings, and has a work of separation of 4.07 J/m² for this one", "LaRh₂ ends, before relaxing and in one cell of its face, in Rh, La at 0.6 Å, Rh₃ at 2.2 Å", "TaB₂ ends, before relaxing and in one cell of its face, in B₂, Ta at 1.7 Å"], "other_endings": ["in the same DFT with TaB₂ ending in Ta, B₂ at 1.7 Å, which ranks 0.75 J/m² behind: contact potential +1.85 eV and work of separation 3.43 J/m² (its joined cell's furthest atom, of Rh, moved 0.18 Å)"], "bonding": "shortest distance across 2.24 Å (B–Rh, the film's atom first); contacts within 1.17 times their covalent radii and 0.7 Å of both atoms' shortest: B–Rh 23.8 per nm² at 2.24 Å, B–La 23.8 per nm² at 2.83–2.84 Å, Ta–Rh 4.0 per nm² at 2.93 Å", "structure": {"cell_A": [[5.394, 0.0, 0.0], [-2.697, 4.671, 0.0], [0.0, 0.0, 38.4]], "symbols": "La Rh Rh Rh La Rh La Rh Rh Rh La Rh La Rh Rh Rh La Rh Ta B B Ta B B Ta B B Ta B B Ta B B Ta B B Ta B B Ta B B Ta B B Ta B B Ta B B Ta B B", "substrate_atoms": 18, "positions_from_the_learned_potential_A": [[0.01, 3.12, 6.52], [4.07, 0.77, 7.97], [1.34, 0.76, 7.97], [2.7, 3.14, 7.97], [-0.0, 3.11, 9.72], [2.7, 1.55, 10.09], [2.69, 4.67, 10.72], [1.35, 2.34, 12.35], [-1.35, 2.34, 12.35], [2.7, -0.0, 12.35], [-0.0, 0.01, 14.04], [0.0, 3.12, 14.57], [2.7, 1.56, 15.08], [-1.37, 3.9, 16.75], [1.36, 3.91, 16.75], [-0.0, 1.55, 16.74], [2.69, 1.56, 18.34], [5.39, 0.01, 19.17], [5.38, 0.01, 31.88], [1.79, 3.12, 30.34], [3.58, 0.01, 30.34], [5.38, 0.01, 28.66], [1.79, 3.12, 27.02], [3.58, 0.01, 27.02], [5.38, 0.01, 25.38], [1.79, 3.13, 23.75], [3.59, 0.01, 23.75], [5.38, 0.01, 22.12], [1.76, 3.1, 20.49], [0.86, 4.67, 20.49], [2.69, 1.57, 31.88], [1.79, 0.01, 30.34], [0.89, 1.57, 30.34], [2.68, 1.57, 28.66], [1.79, 0.01, 27.02], [0.89, 1.57, 27.02], [2.69, 1.57, 25.38], [1.78, 0.01, 23.75], [0.89, 1.56, 23.75], [2.68, 1.57, 22.15], [-0.88, 4.67, 20.49], [0.9, 1.6, 20.49], [-0.01, 3.12, 31.88], [4.48, 1.57, 30.34], [3.58, 3.12, 30.34], [-0.01, 3.12, 28.66], [4.48, 1.57, 27.02], [3.58, 3.12, 27.02], [-0.01, 3.12, 25.38], [4.48, 1.56, 23.75], [3.58, 3.13, 23.75], [-0.01, 3.12, 22.15], [-0.92, 1.6, 20.49], [-1.79, 3.1, 20.49]], "relaxed_positions_A": [[0.01, 3.12, 6.52], [4.07, 0.77, 7.97], [1.34, 0.76, 7.97], [2.7, 3.14, 7.97], [-0.0, 3.11, 9.72], [2.7, 1.55, 10.09], [2.69, 4.67, 10.72], [1.35, 2.34, 12.35], [-1.35, 2.34, 12.35], [2.7, 0.0, 12.35], [-0.0, 0.0, 14.09], [-0.01, 3.12, 14.55], [2.7, 1.56, 15.06], [-1.33, 3.88, 16.76], [1.34, 3.89, 16.75], [0.0, 1.57, 16.75], [2.69, 1.56, 18.26], [5.39, 0.01, 19.16], [5.39, 0.01, 31.85], [1.79, 3.12, 30.31], [3.58, 0.01, 30.31], [5.38, 0.01, 28.64], [1.79, 3.12, 27.0], [3.59, 0.01, 27.0], [5.38, 0.01, 25.35], [1.79, 3.13, 23.71], [3.59, 0.01, 23.71], [5.38, 0.01, 22.09], [1.77, 3.1, 20.46], [0.86, 4.67, 20.46], [2.69, 1.56, 31.85], [1.79, 0.01, 30.31], [0.89, 1.56, 30.31], [2.69, 1.56, 28.64], [1.79, 0.01, 27.0], [0.89, 1.56, 27.0], [2.69, 1.56, 25.35], [1.79, 0.01, 23.71], [0.89, 1.56, 23.71], [2.69, 1.57, 22.12], [-0.88, 4.67, 20.45], [0.9, 1.6, 20.46], [-0.01, 3.12, 31.85], [4.49, 1.56, 30.31], [3.58, 3.12, 30.31], [-0.01, 3.12, 28.64], [4.49, 1.56, 27.0], [3.59, 3.12, 27.0], [-0.01, 3.12, 25.35], [4.49, 1.56, 23.71], [3.58, 3.12, 23.71], [-0.01, 3.12, 22.12], [-0.92, 1.59, 20.46], [-1.78, 3.1, 20.45]], "largest_force_eV_per_A": 0.028}, "run_times": ["structure search with the learned potential PET-MAD and D3 (54 atoms): 123 s on 16 vCPUs (AMD EPYC).", "r²SCAN+rVV10 relaxation of a slab in our DFT code, 2 runs (18 to 54 atoms): 84 to 362 s each on 16 vCPUs (AMD EPYC).", "r²SCAN+rVV10 single point of a slab in our DFT code, 2 runs (18 to 54 atoms): 59 to 236 s each on 16 vCPUs (AMD EPYC).", "r²SCAN+rVV10 relaxation of a slab in our DFT code, 3 runs (36 to 54 atoms): 25 to 139 s each on 16 vCPUs (AMD EPYC).", "r²SCAN+rVV10 single point of a slab in our DFT code, 3 runs (36 to 54 atoms): 26 to 125 s each on 16 vCPUs (AMD EPYC, Intel Xeon)."]}